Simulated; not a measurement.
{"formula": "Co2MnSb", "space_group": "Fm-3m", "property": "surface energy and work function", "of": {"face": "(1 0 0)", "terminations": ["MnSb, with 2 Co at 1.49 Å beneath it as cut", "2 Co, with MnSb at 1.49 Å beneath it as cut"]}, "method": {"name": "r²SCAN on a slab", "program": "dft", "known_error": "In our r²SCAN tests on four faces of Fe and Ni, work functions were 0.25 to 1.0 eV too low, and Fe's mean surface energy matched measurement; other magnets' are untested."}, "notes": ["The slab was started in the crystal's magnetic order, and no other was tried at the face.", "The surface stress is rough: in our test on one face of a metal, it went from 0.8 to 1.9 N/m with the mesh and the thickness.", "The moments are sizes, for each element's outermost atoms, however deep those lie. Each is within a sphere whose radius is about 0.4 of its atom's shortest bond, so a change in that bond at the face changes the value by that alone.", "The cut breaks 22.4 Co–Mn (2.59 Å), 22.4 Co–Sb (2.59 Å), 11.2 Co–Co (2.99 Å) and 11.2 Mn–Sb (2.99 Å) bonds per nm², for the two new faces together.", "The slab's two sides differ, so its energy and stress are their means, and any pair of numbers is in the order of the terminations.", "The slab is bare and stoichiometric. A learned potential (PET-OMat) chose its cut and starting positions, from which r²SCAN relaxed it, with its middle held. A reconstruction may have been missed, and no other thickness was tried.", "The values leave out spin–orbit coupling.", "The remaining notes are on the crystal's structure and ground state.", "r²SCAN can give a metal moments that are too large, or that the real one lacks, and can choose the wrong order."], "structure": {"cell": {"a": 5.973}, "sites": [["Co", "8c", 0.25, 0.25, 0.25], ["Mn", "4a", 0, 0, 0], ["Sb", "4b", 0.5, 0.5, 0.5]], "relaxed_in": "r²SCAN", "starting_structure": "a calculated one from the Materials Project", "slab": {"atoms": 16, "thickness_A": 11.9, "surface_cell": {"a": 4.22, "b": 4.22, "gamma": 90.0}}}, "values": {"mean_surface_energy_J_per_m2": 1.97, "work_function_eV": [3.99, 4.15], "mean_tensile_surface_stress_averaged_over_directions_N_per_m": 2.4, "outer_atoms_move_out_from_slab_middle_A": [{"Mn": -0.07, "Sb": 0.11}, {"Co": -0.09}], "moment_within_spheres_of_topmost_atoms_μB": [{"Mn": 3.92, "Co": 1.34}, {"Mn": 3.42, "Co": 1.57}], "their_moment_within_spheres_in_the_crystal_μB": [{"Mn": 3.6, "Co": 1.29}, {"Mn": 3.6, "Co": 1.29}]}, "ground_state": {"method": "r²SCAN", "program": "dft", "energy_above_hull_meV_per_atom": 0, "magnetic_order": "ferromagnetic"}, "notes_on_the_results": {"notes": ["Another cut of this face gives 1.99 J/m²."]}, "run_times": {"this_property": ["The learned potential PET-OMat, first guess at the structure, which DFT may not use (4 atoms): 10 s on 4 vCPUs (AMD EPYC).", "The learned potential PET-OMat, screening and relaxations of candidate slabs, 3 runs (at most 96 atoms): from 17 s (1 face) to 72 s (7 faces) on 16 vCPUs, summing to 1.8 min.", "r²SCAN relaxation in a fixed cell, 5 runs (spin-polarised, cell with vacuum): from 28 s (12 atoms, 81 k-points, 5 steps) to 1.8 min (32 atoms, 49 k-points, 7 steps) on 16 vCPUs (AMD EPYC), summing to 5.2 min.", "r²SCAN single point, 7 runs (spin-polarised): from 27 s (12 atoms, 169 k-points, cell with vacuum) to 3.0 min (32 atoms, 100 k-points, cell with vacuum) on 16 vCPUs (AMD EPYC), summing to 8.3 min.", "r²SCAN single point, 3 runs (4 atoms, spin-polarised): from 51 s (3,211 k-points) to 1.9 min (4,030 k-points) on 4 vCPUs (AMD EPYC), summing to 3.8 min.", "Together these used 4.4 vCPU-hours.", "These runs were for 5 cuts of its faces together."]}}